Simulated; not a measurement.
{"formula": "AgPtPuO6", "space_group": "P-31c", "property": "altermagnetism and spin splitting", "method": {"name": "r²SCAN", "program": "dft", "known_error": "Its classing of a given order agreed with a second analysis for all 137 antiferromagnets in our tests, so it is as sure as the calculated order and structure."}, "notes": ["These values belong to the calculated collinear order, which may well not be the real one, and another order would have others.", "The values leave out spin–orbit coupling.", "The remaining notes are on the crystal's structure and ground state.", "A partly filled 5f shell has several states in r²SCAN, and a calculation can end in one that is up to 0.1 eV per atom above the lowest, with another gap and another ranking of the magnetic orders.", "The moments on plutonium are the spins alone, without the orbital moment, which opposes the spin and is usually as large or larger. The real moments on plutonium, and their order, may be quite different, or they may vanish.", "r²SCAN puts the filled 5f levels of plutonium too high and the empty ones too low, so the real gap may be much wider than r²SCAN's, as it was by 1.5 to 2 eV in our tests of three dioxides.", "The ground state's band edges weren't searched for again with spin–orbit coupling, so its gap with that may be too wide. The ground state's two gaps alone don't show whether spin–orbit coupling has inverted the bands.", "r²SCAN can choose the wrong magnetic order, or give one to a crystal that really has none."], "values": {"is_altermagnet": false, "largest_spin_moment_within_a_sphere_μB": 1.49}, "structure": {"cell": {"a": 5.261, "c": 10.129}, "sites": [["Ag", "2b", 0, 0, 0], ["Pt", "2c", "1/3", "2/3", 0.25], ["Pu", "2d", "2/3", "1/3", 0.25], ["O", "12i", 0.0036, 0.3554, 0.1415]], "relaxed_in": "r²SCAN", "starting_structure": "a calculated one from the Alexandria database"}, "ground_state": {"method": "r²SCAN", "program": "dft", "energy_above_hull_meV_per_atom": 120, "magnetic_order": "antiferromagnetic"}, "notes_on_the_results": {"notes": ["In the calculated order, spins are opposed in 2/3 of the Pu–Pu pairs at 5.26 Å and in 1/3 at 5.91 Å. The real crystal's pattern can be another.", "It isn't an altermagnet, since a translation takes one spin's atoms to the other's, which makes the two spins' bands the same at every k-point. None of the orders that were searched is one."]}}